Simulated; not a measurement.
{"material": "amorphous Hf₀.₈Al₀.₂O₁.₉ on monolayer MoTe₂", "family": "amorphous insulators on monolayer channels", "design": {"channel": "MoTe2", "host": "Hf", "guest": "Al", "share": 0.2, "nitrogen": 0}, "what": "one periodic stack of amorphous Hf₀.₈Al₀.₂O₁.₉ and monolayer MoTe₂, with two interfaces", "formula": "Al10Hf40Mo12H8O99Te24", "method": "A stack is periodic, with one perfect trigonal prismatic sheet of 12 formula units between the two faces of a film of the insulator. The film was melted and quenched alone by the learned potential PET-MAD, with every mass set to 25 u, and four hydrogens on each face, which extra anions balance (two H₂O in an oxide). Restraints kept it within 21 Å, the anions apart, and each hydrogen on an anion near its face. That potential, with D3's dispersion, laid the sheet on the film and set the stack's height. Then r²SCAN+rVV10 relaxed its atoms for up to about eight steps at Γ, and r²SCAN at one other k-point lined up the sheet and the film's middle by the potentials at their atoms. The insulator's edges are medians over 6 cells of the glass alone, which PET-MAD quenched and r²SCAN relaxed. They are from PBE0 with 1/ε∞ of exact exchange, in one snapshot of PET-MAD's zero-point and 300 K vibrations. The sheet is cut from the 2H crystal, as r²SCAN+rVV10 relaxes that. Its edges are the free sheet's in HSE06, each moved as spin–orbit coupling moves r²SCAN's. The code is our DFT code, but for the crystal, the spin–orbit shifts and the glass's ε∞, which are VASP's.", "check_against_measurements": {"summary": "This method failed its check, against 20 barriers for holes by photoemission on MoS₂ and WS₂ of one or more layers. A change of insulator was 1.31 eV off (root mean square), where 0.5 was allowed and predicting no change gives 1.28. The values were 1.0 eV off, and the worst, one each of TiO₂ and ZnO, 2.5 eV. Three changes of channel on silica were 0.95 eV off, against 0.57. Six conduction edges by internal photoemission were from 0.4 eV too low to 1.4 eV too high. These figures are from before hydrogen was tethered to the anions in the melt. The channel's gap, which the barrier for electrons subtracts, is unchecked, as are the density, the permittivity and the bonds.", "properties": {}}, "caveats": ["The barriers rest on the dipoles of the film's faces, which the potential and the assumed amount of hydrogen set, and the standard errors leave that out. The potential feels no long-range field, and nothing keeps a film unpolarised. So a stack's barriers are for the film's middle, between faces whose own can differ by 2 eV. An insulator that is grown on a sheet may meet it quite differently, and its screening of the sheet's gap isn't included.", "A stack has a gap if r²SCAN gives it over 0.3 eV at its one k-point. The others are averaged in, and the mean is unsound if they are the majority.", "By our own rule, a cell is partly crystallised if its cations' strongest Bragg peak is over half a perfect crystal's. Glassy ones have 0.15 to 0.4 of it, and some lie between.", "The hybrid's gaps of these glasses can miss those of real films by about 2 eV either way. Silica's is 9.9 eV against a measured 8.9 (Afanas'ev and Stesmans, 2000).", "The quick quench leaves defects in some films, such as molecules of water, or silicon with under four anions."], "this_stack": {"electron_barrier_ev": 2.188, "hole_barrier_ev": 2.829, "r2scan_gap_at_one_k_point_ev": 1.536}, "mean_of_all_stacks": {"electron_barrier_ev": 1.802, "hole_barrier_ev": 3.215, "percent_with_a_gap": 100.0}, "partly_crystallised": false, "strongest_bragg_peak_of_the_cations": 0.247, "closest_pair_across_without_hydrogen": {"atoms": "Te–O", "angstrom": 3.21}, "hydrogens_on_no_anion": 0, "oxygens_with_two_or_more_hydrogens": 2, "quench_ps": 13.8, "structure_from_learned_potential": {"lattice_angstrom": [[12.271, 0.0, 0.0], [-6.135, 10.627, 0.0], [0.0, 0.0, 26.543]], "sites_fractional": [["Mo", 0.1503, 0.6483, 0.0645], ["Te", 0.8184, 0.3167, 0.9961], ["Te", 0.8191, 0.3179, 0.1314], ["Mo", 0.3192, 0.9844, 0.0641], ["Te", 0.9853, 0.6501, 0.996], ["Te", 0.9845, 0.6499, 0.1314], ["Mo", 0.153, 0.1512, 0.0637], ["Te", 0.8189, 0.8164, 0.9959], ["Te", 0.8188, 0.8164, 0.1316], ["Mo", 0.3194, 0.4841, 0.0634], ["Te", 0.986, 0.15, 0.9962], ["Te", 0.9864, 0.1507, 0.1314], ["Mo", 0.4857, 0.8168, 0.0638], ["Te", 0.1517, 0.4832, 0.9961], ["Te", 0.1531, 0.4831, 0.1317], ["Mo", 0.4845, 0.3163, 0.0643], ["Te", 0.1526, 0.9839, 0.9959], ["Te", 0.1522, 0.9839, 0.1313], ["Mo", 0.6521, 0.6507, 0.0637], ["Te", 0.3195, 0.3171, 0.9958], ["Te", 0.319, 0.3181, 0.1316], ["Mo", 0.8204, 0.9834, 0.0641], ["Te", 0.4861, 0.6507, 0.9957], ["Te", 0.4848, 0.6508, 0.131], ["Mo", 0.6521, 0.1512, 0.0643], ["Te", 0.3155, 0.8141, 0.9977], ["Te", 0.319, 0.8167, 0.1313], ["Mo", 0.8184, 0.4839, 0.0636], ["Te", 0.4855, 0.151, 0.9965], ["Te", 0.4853, 0.1502, 0.1319], ["Mo", 0.9851, 0.8167, 0.0637], ["Te", 0.6495, 0.4821, 0.9966], ["Te", 0.6521, 0.4832, 0.131], ["Mo", 0.9857, 0.3169, 0.0639], ["Te", 0.6546, 0.9844, 0.9975], ["Te", 0.6525, 0.9836, 0.1314], ["Hf", 0.4935, 0.8504, 0.6902], ["O", 0.5454, 0.1186, 0.3511], ["Hf", 0.0519, 0.1178, 0.4164], ["O", 0.1729, 0.2006, 0.5889], ["O", 0.5302, 0.9101, 0.7615], ["Hf", 0.1636, 0.1369, 0.7647], ["O", 0.7566, 0.7798, 0.8266], ["O", 0.4768, 0.3996, 0.5745], ["O", 0.0967, 0.6177, 0.4527], ["Hf", 0.23, 0.1304, 0.6451], ["O", 0.6684, 0.9609, 0.6583], ["Hf", 0.4431, 0.1759, 0.3934], ["O", 0.6079, 0.3112, 0.4299], ["Hf", 0.1646, 0.4135, 0.5694], ["O", 0.9011, 0.6904, 0.4515], ["O", 0.6561, 0.1708, 0.7382], ["O", 0.4392, 0.3975, 0.4381], ["Hf", 0.864, 0.0914, 0.8156], ["O", 0.8389, 0.7525, 0.5326], ["O", 0.3596, 0.7855, 0.3639], ["Al", 0.4373, 0.4356, 0.6405], ["O", 0.7284, 0.1266, 0.5889], ["O", 0.3513, 0.9397, 0.5181], ["O", 0.4768, 0.9623, 0.8972], ["Hf", 0.5763, 0.6109, 0.3066], ["Hf", 0.9067, 0.0326, 0.6906], ["O", 0.9814, 0.623, 0.7008], ["Hf", 0.754, 0.0376, 0.4595], ["O", 0.0096, 0.744, 0.8471], ["O", 0.244, 0.8201, 0.6099], ["Hf", 0.411, 0.9954, 0.5935], ["O", 0.3361, 0.5601, 0.4155], ["Hf", 0.4813, 0.1745, 0.7128], ["O", 0.963, 0.9652, 0.367], ["O", 0.2678, 0.4412, 0.5087], ["O", 0.571, 0.5848, 0.2332], ["O", 0.4033, 0.0438, 0.7722], ["O", 0.5577, 0.029, 0.4575], ["O", 0.2911, 0.1246, 0.7184], ["Hf", 0.9807, 0.6159, 0.7804], ["O", 0.7929, 0.6254, 0.8959], ["O", 0.5758, 0.7527, 0.7216], ["Hf", 0.8552, 0.29, 0.553], ["O", 0.8017, 0.7709, 0.6784], ["Hf", 0.5161, 0.0094, 0.8182], ["O", 0.9197, 0.1504, 0.4268], ["O", 0.058, 0.716, 0.5427], ["O", 0.2961, 0.2823, 0.7975], ["O", 0.6177, 0.8803, 0.501], ["O", 0.6702, 0.7669, 0.5751], ["O", 0.3504, 0.9806, 0.4026], ["O", 0.3935, 0.7019, 0.642], ["Al", 0.4713, 0.8926, 0.503], ["O", 0.9525, 0.7372, 0.6243], ["O", 0.9196, 0.4219, 0.7455], ["O", 0.992, 0.9484, 0.7421], ["O", 0.5435, 0.4764, 0.8401], ["O", 0.1035, 0.5653, 0.8115], ["Hf", 0.6057, 0.3439, 0.5966], ["O", 0.1625, 0.2773, 0.386], ["O", 0.8926, 0.9954, 0.6159], ["O", 0.6358, 0.5429, 0.4933], ["Hf", 0.6462, 0.5016, 0.4164], ["O", 0.0415, 0.2111, 0.7809], ["Al", 0.395, 0.6607, 0.3625], ["O", 0.8391, 0.0295, 0.5268], ["O", 0.88, 0.2692, 0.8184], ["Hf", 0.6289, 0.8235, 0.795], ["Hf", 0.7717, 0.684, 0.6047], ["O", 0.545, 0.4682, 0.3512], ["O", 0.4265, 0.2791, 0.6531], ["O", 0.1238, 0.9375, 0.6542], ["O", 0.0042, 0.2491, 0.5609], ["O", 0.0676, 0.9281, 0.5489], ["Hf", 0.7178, 0.5968, 0.8238], ["O", 0.5, 0.8995, 0.5716], ["Al", 0.2752, 0.6957, 0.6028], ["Hf", 0.5094, 0.963, 0.3817], ["Hf", 0.2875, 0.5359, 0.6927], ["Hf", 0.6878, 0.7418, 0.4929], ["Hf", 0.9869, 0.4759, 0.6715], ["O", 0.316, 0.8483, 0.8247], ["O", 0.6269, 0.5801, 0.755], ["O", 0.12, 0.804, 0.7554], ["O", 0.1381, 0.8762, 0.463], ["Hf", 0.9557, 0.6105, 0.406], ["Al", 0.645, 0.6658, 0.7008], ["O", 0.2994, 0.4493, 0.6228], ["O", 0.3428, 0.2292, 0.3578], ["Hf", 0.7436, 0.8408, 0.3732], ["O", 0.0991, 0.1462, 0.6897], ["Hf", 0.2477, 0.028, 0.5063], ["O", 0.4696, 0.0057, 0.6678], ["O", 0.1497, 0.5513, 0.6286], ["O", 0.4, 0.1604, 0.4704], ["Hf", 0.7227, 0.1579, 0.6646], ["O", 0.7877, 0.9759, 0.3031], ["O", 0.0967, 0.7397, 0.3685], ["O", 0.2866, 0.0577, 0.5845], ["O", 0.6615, 0.678, 0.4166], ["O", 0.7247, 0.3504, 0.5374], ["Hf", 0.9831, 0.7956, 0.6981], ["O", 0.7892, 0.5059, 0.3791], ["Hf", 0.4493, 0.4574, 0.5083], ["Al", 0.0969, 0.6084, 0.519], ["O", 0.2518, 0.4971, 0.7742], ["O", 0.8051, 0.4892, 0.8121], ["Al", 0.3395, 0.6125, 0.4794], ["Hf", 0.0132, 0.079, 0.5545], ["O", 0.6763, 0.9686, 0.3891], ["Al", 0.2456, 0.9247, 0.7898], ["O", 0.8787, 0.1761, 0.6925], ["Hf", 0.4625, 0.4113, 0.7745], ["O", 0.6779, 0.9847, 0.8383], ["O", 0.6193, 0.1865, 0.8402], ["O", 0.3961, 0.4582, 0.7072], ["O", 0.4631, 0.7134, 0.8278], ["O", 0.5567, 0.7499, 0.3438], ["O", 0.7697, 0.2037, 0.4873], ["O", 0.5578, 0.3203, 0.759], ["Hf", 0.6962, 0.9397, 0.5792], ["O", 0.7428, 0.5129, 0.6071], ["Hf", 0.0577, 0.3844, 0.7767], ["O", 0.7956, 0.9763, 0.7571], ["O", 0.7546, 0.7325, 0.3196], ["Hf", 0.232, 0.8014, 0.4195], ["O", 0.3665, 0.7688, 0.4624], ["O", 0.0985, 0.4123, 0.7021], ["O", 0.1619, 0.0005, 0.8124], ["Hf", 0.3, 0.6788, 0.8], ["Al", 0.1026, 0.836, 0.5969], ["Al", 0.9871, 0.7865, 0.5039], ["O", 0.8049, 0.895, 0.4467], ["O", 0.878, 0.7079, 0.7676], ["Hf", 0.3426, 0.3924, 0.3756], ["O", 0.3763, 0.5317, 0.3229], ["Hf", 0.7395, 0.3037, 0.7923], ["O", 0.5226, 0.1645, 0.5595], ["O", 0.1167, 0.1033, 0.4844], ["O", 0.6206, 0.2531, 0.6564], ["O", 0.2502, 0.63, 0.5398], ["O", 0.8587, 0.3433, 0.6298], ["Hf", 0.9632, 0.8733, 0.8136], ["O", 0.9511, 0.013, 0.8474], ["O", 0.5871, 0.5781, 0.6458], ["O", 0.4863, 0.6346, 0.503], ["Hf", 0.6032, 0.2098, 0.49], ["O", 0.0192, 0.4541, 0.5403], ["O", 0.3178, 0.7065, 0.7268], ["H", 0.861, 0.9857, 0.2858], ["H", 0.8076, 0.0582, 0.3149], ["H", 0.6493, 0.6287, 0.2152], ["H", 0.9994, 0.9181, 0.3531], ["H", 0.5468, 0.9735, 0.9183], ["H", 0.951, 0.6995, 0.8751], ["H", 0.785, 0.5488, 0.9092], ["H", 0.4031, 0.8832, 0.9061]]}, "structure_after_r2scan": {"lattice_angstrom": [[12.271, 0.0, 0.0], [-6.135, 10.627, 0.0], [0.0, 0.0, 26.543]], "sites_fractional": [["Mo", 0.1278, 0.6459, 0.0629], ["Te", 0.7949, 0.2961, 0.9908], ["Te", 0.7952, 0.2966, 0.1334], ["Mo", 0.3132, 0.9642, 0.0623], ["Te", 0.9634, 0.6302, 0.9916], ["Te", 0.9614, 0.6301, 0.1332], ["Mo", 0.1288, 0.1488, 0.062], ["Te", 0.7956, 0.7976, 0.9906], ["Te", 0.7952, 0.7959, 0.1333], ["Mo", 0.3131, 0.4634, 0.0619], ["Te", 0.9618, 0.1295, 0.9909], ["Te", 0.9627, 0.1303, 0.1334], ["Mo", 0.4448, 0.7787, 0.062], ["Te", 0.1275, 0.4619, 0.0011], ["Te", 0.1281, 0.4618, 0.1234], ["Mo", 0.4427, 0.2782, 0.0627], ["Te", 0.1286, 0.9641, 0.0007], ["Te", 0.1284, 0.9641, 0.123], ["Mo", 0.6287, 0.6484, 0.0619], ["Te", 0.2956, 0.2969, 0.9908], ["Te", 0.2951, 0.2978, 0.1334], ["Mo", 0.8148, 0.9634, 0.0627], ["Te", 0.4624, 0.6301, 0.9905], ["Te", 0.4612, 0.6303, 0.1328], ["Mo", 0.6284, 0.1491, 0.0624], ["Te", 0.2924, 0.7943, 0.9926], ["Te", 0.2959, 0.7966, 0.133], ["Mo", 0.814, 0.4628, 0.0621], ["Te", 0.4613, 0.1313, 0.9914], ["Te", 0.4613, 0.1299, 0.1336], ["Mo", 0.9438, 0.7792, 0.0619], ["Te", 0.6273, 0.4615, 0.002], ["Te", 0.6294, 0.4631, 0.1227], ["Mo", 0.9431, 0.2774, 0.0622], ["Te", 0.6312, 0.9644, 0.0033], ["Te", 0.6291, 0.9639, 0.1237], ["Hf", 0.5007, 0.8558, 0.6916], ["O", 0.5537, 0.1256, 0.3521], ["Hf", 0.0582, 0.1251, 0.4176], ["O", 0.1782, 0.205, 0.5899], ["O", 0.5393, 0.9175, 0.7621], ["Hf", 0.1702, 0.141, 0.7655], ["O", 0.7632, 0.7847, 0.8255], ["O", 0.4818, 0.4046, 0.5747], ["O", 0.1052, 0.6236, 0.4537], ["Hf", 0.2358, 0.1352, 0.6459], ["O", 0.6756, 0.9666, 0.6591], ["Hf", 0.4498, 0.1817, 0.3938], ["O", 0.6135, 0.3181, 0.4307], ["Hf", 0.1703, 0.4209, 0.5703], ["O", 0.9108, 0.6955, 0.4516], ["O", 0.6641, 0.1756, 0.738], ["O", 0.4458, 0.4047, 0.4392], ["Hf", 0.8706, 0.0968, 0.8169], ["O", 0.8469, 0.7591, 0.5322], ["O", 0.3659, 0.7912, 0.3648], ["Al", 0.4424, 0.4412, 0.6407], ["O", 0.7345, 0.1319, 0.5891], ["O", 0.3597, 0.9475, 0.5186], ["O", 0.482, 0.9529, 0.8983], ["Hf", 0.5814, 0.6167, 0.3062], ["Hf", 0.9143, 0.0402, 0.6917], ["O", 0.9908, 0.6291, 0.701], ["Hf", 0.7619, 0.0463, 0.4599], ["O", 0.0032, 0.7408, 0.8484], ["O", 0.2504, 0.8266, 0.6107], ["Hf", 0.4183, 0.0009, 0.594], ["O", 0.3437, 0.5665, 0.4164], ["Hf", 0.487, 0.1759, 0.7136], ["O", 0.9643, 0.9746, 0.3672], ["O", 0.275, 0.4491, 0.5099], ["O", 0.5746, 0.5829, 0.2339], ["O", 0.4103, 0.0459, 0.773], ["O", 0.5642, 0.0356, 0.4575], ["O", 0.2981, 0.1283, 0.7191], ["Hf", 0.984, 0.618, 0.7807], ["O", 0.7855, 0.6224, 0.8973], ["O", 0.583, 0.7574, 0.722], ["Hf", 0.8611, 0.2966, 0.5537], ["O", 0.8069, 0.7744, 0.6784], ["Hf", 0.5218, 0.0106, 0.8206], ["O", 0.931, 0.1625, 0.4307], ["O", 0.0655, 0.7231, 0.5431], ["O", 0.3016, 0.2884, 0.7971], ["O", 0.6253, 0.8892, 0.5014], ["O", 0.6781, 0.7736, 0.5751], ["O", 0.3574, 0.9868, 0.4027], ["O", 0.3987, 0.7077, 0.6434], ["Al", 0.4782, 0.8994, 0.5033], ["O", 0.9586, 0.742, 0.6245], ["O", 0.9238, 0.4255, 0.7453], ["O", 0.9971, 0.9527, 0.7424], ["O", 0.5491, 0.4807, 0.8394], ["O", 0.1071, 0.5687, 0.8115], ["Hf", 0.6097, 0.3484, 0.5978], ["O", 0.1713, 0.2842, 0.3876], ["O", 0.8997, 0.0021, 0.6168], ["O", 0.643, 0.5512, 0.4944], ["Hf", 0.6537, 0.5094, 0.4171], ["O", 0.046, 0.2142, 0.7807], ["Al", 0.4012, 0.6666, 0.3632], ["O", 0.8451, 0.0348, 0.5274], ["O", 0.8849, 0.2732, 0.8181], ["Hf", 0.6362, 0.8291, 0.7954], ["Hf", 0.7785, 0.6884, 0.6045], ["O", 0.5526, 0.4769, 0.3522], ["O", 0.4323, 0.2853, 0.6538], ["O", 0.129, 0.9428, 0.6549], ["O", 0.01, 0.2556, 0.5615], ["O", 0.074, 0.9341, 0.5498], ["Hf", 0.7242, 0.6011, 0.8241], ["O", 0.5056, 0.9039, 0.5721], ["Al", 0.2816, 0.702, 0.604], ["Hf", 0.5175, 0.9698, 0.3818], ["Hf", 0.2942, 0.5416, 0.6939], ["Hf", 0.6958, 0.7503, 0.4932], ["Hf", 0.9922, 0.4805, 0.672], ["O", 0.3203, 0.8508, 0.8256], ["O", 0.6339, 0.5814, 0.7541], ["O", 0.1239, 0.8084, 0.7573], ["O", 0.1465, 0.884, 0.4639], ["Hf", 0.9626, 0.6122, 0.4067], ["Al", 0.6507, 0.6692, 0.7008], ["O", 0.3049, 0.4558, 0.6235], ["O", 0.3511, 0.2364, 0.3581], ["Hf", 0.7497, 0.8476, 0.373], ["O", 0.1069, 0.1523, 0.6907], ["Hf", 0.2542, 0.0354, 0.5075], ["O", 0.478, 0.0114, 0.6682], ["O", 0.1546, 0.5567, 0.6286], ["O", 0.4061, 0.166, 0.4709], ["Hf", 0.7291, 0.1633, 0.665], ["O", 0.7813, 0.9716, 0.2994], ["O", 0.1026, 0.7432, 0.3697], ["O", 0.2931, 0.0624, 0.5856], ["O", 0.6697, 0.686, 0.4172], ["O", 0.729, 0.3557, 0.5382], ["Hf", 0.9878, 0.7994, 0.6986], ["O", 0.7949, 0.5122, 0.3799], ["Hf", 0.4569, 0.4663, 0.5089], ["Al", 0.1039, 0.6152, 0.5198], ["O", 0.2568, 0.5007, 0.7751], ["O", 0.8089, 0.4921, 0.8115], ["Al", 0.3462, 0.6188, 0.4802], ["Hf", 0.0185, 0.0853, 0.5552], ["O", 0.6867, 0.9791, 0.389], ["Al", 0.2521, 0.9286, 0.7905], ["O", 0.8872, 0.1839, 0.6921], ["Hf", 0.4699, 0.414, 0.7742], ["O", 0.6848, 0.9886, 0.839], ["O", 0.624, 0.1885, 0.8406], ["O", 0.4026, 0.464, 0.7075], ["O", 0.4702, 0.7198, 0.828], ["O", 0.5622, 0.7561, 0.3448], ["O", 0.7757, 0.2108, 0.4881], ["O", 0.5643, 0.3216, 0.7598], ["Hf", 0.7029, 0.9455, 0.5802], ["O", 0.7488, 0.5173, 0.6075], ["Hf", 0.0618, 0.3879, 0.7768], ["O", 0.8029, 0.9843, 0.7577], ["O", 0.7588, 0.7381, 0.3196], ["Hf", 0.2386, 0.8078, 0.42], ["O", 0.373, 0.7749, 0.4633], ["O", 0.1053, 0.4195, 0.7027], ["O", 0.1686, 0.0045, 0.8129], ["Hf", 0.3045, 0.6803, 0.8016], ["Al", 0.109, 0.8425, 0.5977], ["Al", 0.9955, 0.7933, 0.5039], ["O", 0.8127, 0.9035, 0.4467], ["O", 0.8835, 0.712, 0.7668], ["Hf", 0.3508, 0.3999, 0.3764], ["O", 0.3815, 0.538, 0.3234], ["Hf", 0.7428, 0.3066, 0.7926], ["O", 0.5279, 0.1706, 0.5603], ["O", 0.1239, 0.1099, 0.4852], ["O", 0.6258, 0.2576, 0.6569], ["O", 0.2567, 0.6364, 0.541], ["O", 0.8637, 0.3485, 0.6302], ["Hf", 0.9696, 0.8777, 0.8141], ["O", 0.9582, 0.0172, 0.8475], ["O", 0.5924, 0.5833, 0.6453], ["O", 0.4941, 0.6434, 0.5031], ["Hf", 0.6092, 0.2165, 0.4906], ["O", 0.0245, 0.4607, 0.5408], ["O", 0.3259, 0.712, 0.7288], ["H", 0.8343, 0.9654, 0.2742], ["H", 0.8119, 0.0598, 0.3054], ["H", 0.6433, 0.595, 0.2128], ["H", 0.0024, 0.9436, 0.3438], ["H", 0.5472, 0.9524, 0.9197], ["H", 0.9498, 0.6957, 0.8774], ["H", 0.7461, 0.5449, 0.9162], ["H", 0.4019, 0.8774, 0.9047]]}, "definitions": "The barrier for holes is the channel's valence edge less the insulator's, and that for electrons is the insulator's conduction edge less the channel's. By our own rule, the glass's valence edge passes over one filled level for every 20 anions, which in oxides usually puts it 0.2 to 0.7 eV under the highest, and with nitrogen can put it further. Its conduction edge passes over up to as many empty levels that are spread over fewer than ten atoms.", "run_times": ["r²SCAN and HSE06 on the channel in our DFT code, 2 runs (3 to 12 atoms): 17 to 235 s each on 16 vCPUs (AMD EPYC, Intel Xeon).", "melt, quench and vibrations of the glass with PET-MAD, 6 runs (116 atoms): 1,861 to 2,797 s each on 4 vCPUs (AMD EPYC).", "r²SCAN relaxation of the glass in our DFT code, 6 runs (116 atoms): 190 to 754 s each on 16 vCPUs (AMD EPYC, Intel Xeon).", "levels of the glass in our DFT code, once with HSE06 and twice with dielectric-dependent PBE0, 6 runs (116 atoms): 586 to 992 s each on 16 vCPUs (AMD EPYC, Intel Xeon).", "melt and quench of the film with PET-MAD, 16 runs (157 atoms): 2,080 to 4,168 s each on 4 vCPUs (AMD EPYC).", "relaxation of the sheet on the film with PET-MAD and D3, 16 runs (193 atoms): 593 to 836 s each on 4 vCPUs (AMD EPYC).", "r²SCAN+rVV10 relaxation of the stack in our DFT code, 16 runs (193 atoms): 154 to 281 s each on 16 vCPUs (AMD EPYC, Intel Xeon)."]}